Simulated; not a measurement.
{"formula": "NiMn3O8", "space_group": "R-3m", "property": "magnetic ordering temperature, exchange couplings and magnons", "method": {"name": "r²SCAN+U+rVV10 (U = 2.4 eV on Ni and 1.7 eV on Mn) fit to collinear orders' energies, with a classical Monte Carlo", "program": "The DFT code and UppASD 6.0.2", "known_error": "On oxides and fluorides with a U it was mostly too low, and came within a quarter of the measured ordering temperature for 7 of 9 in our first test but only 1 of 11 in a second, where it gave 0.1 to 2 times the measured one, and it was far too high for a ferromagnetic iodide."}, "notes": ["These values belong to the calculated collinear order, which may well not be the real one, and another order would have others.", "The couplings are from the energies of collinear orders, with the relaxed crystal held. 17 runs were made, in cells of up to 24 atoms. The k-meshes have 36 to 80 points.", "The model leaves out anisotropy, which can hold a collinear order against a small gain.", "The Curie–Weiss temperature is much rougher than an ordering temperature, and can have the wrong sign where couplings compete.", "A coupling's neighbours are the number of such pairs that an atom of its first site has, on average.", "With the same couplings, quantum spins S would have mean-field and Curie–Weiss temperatures (S + 1)/S times as large as these classical ones.", "With a U the couplings and magnons may still be too strong. Classical spins order too low, which can hide that in the temperature.", "The remaining notes are on the crystal's structure and ground state.", "In our tests on oxides, the gap in r²SCAN with a U missed measured ones by 0.5 eV on average, and was about as often too wide as too narrow.", "r²SCAN+U+rVV10 can choose the wrong magnetic order, or give one to a crystal that really has none."], "caution": "Some of these results are doubtful; see the notes after them.", "structure": {"cell": {"a": 5.685, "c": 13.224}, "sites": [["Ni", "3a", 0, 0, 0], ["Mn", "9e", 0.5, 0, 0], ["O", "6c", 0, 0, 0.2618], ["O", "18h", 0.1645, 0.8355, 0.0715]], "relaxed_in": "r²SCAN+U+rVV10 (U = 2.4 eV on Ni and 1.7 eV on Mn)", "starting_structure": "a calculated one from the Alexandria database"}, "values": {"curie_temperature_K": null, "mean_field_temperature_K": 69, "curie_weiss_temperature_K": 68, "model_keeps_the_order": false, "magnon_bandwidth_meV": null, "mean_spins_with_what_they_induce_μB": {"Mn": 3.0}, "chief_couplings": [{"pair": "Mn–Mn", "distance_Å": 2.84, "neighbours": 4, "J_meV": 5.84}, {"pair": "Mn–Mn", "distance_Å": 4.7, "neighbours": 4, "J_meV": 0.04}, {"pair": "Mn–Mn", "distance_Å": 4.92, "neighbours": 4, "J_meV": 1.13}, {"pair": "Mn–Mn", "distance_Å": 5.5, "neighbours": 4, "J_meV": -0.18}, {"pair": "Mn–Mn", "distance_Å": 5.5, "neighbours": 2, "J_meV": -0.05}, {"pair": "Mn–Mn", "distance_Å": 5.69, "neighbours": 2, "J_meV": -2.21}, {"pair": "Mn–Mn", "distance_Å": 5.69, "neighbours": 4, "J_meV": -1.51}, {"pair": "Mn–Mn", "distance_Å": 6.19, "neighbours": 8, "J_meV": 0.09}]}, "ground_state": {"method": "r²SCAN+U+rVV10", "program": "dft", "energy_above_hull_meV_per_atom": 130, "magnetic_order": "ferromagnetic", "kind_of_order_is_decided_in_this_method": false}, "notes_on_the_results": {"notes": ["They are fitted to E = −Σ J e·e over pairs of unit vectors, so a positive J favours parallel spins. There are 8 couplings, out to 6.2 Å, which take in those of longer bonds. The fit misses the energies by 0.03 meV per spin, where those energies span 19 meV per spin.", "All of one atom's couplings add up to: Mn +17.5 meV.", "Cooled in UppASD, the model ends in a spiral with a period of about 28 Å, 0.08 meV per spin below this order. That gain is 0.9% of the cooled state's energy. In that state the Mn–Mn pairs at 2.84 Å that are parallel in this order have a mean cosine of +0.93, and the Mn–Mn pairs at 5.69 Å that are parallel in this order have a mean cosine of +0.73.", "In a classical Monte Carlo (UppASD) the cooled state orders at 5.7 K, against 69 K in mean field. Since that state isn't the collinear order that was calculated, only the mean-field figure, which is nearly the same for both, is given as a value. Many other orders have almost the same energy, and the order in which the simulated sample began may only be frozen in, so the Monte Carlo's figure is an upper bound.", "The remaining notes are on the crystal's structure and ground state.", "The magnetic order is undecided, since the lowest states are too close to rank with confidence.", "The gap depends on the order: in r²SCAN+U+rVV10 and on the same k-points, another state, with opposed spins and no net moment, has a gap that is 0.21 eV wider."]}, "run_times": {"this_property": ["r²SCAN+U+rVV10 single point, 4 runs (spin-polarised): from 12 s to 20 s (both of those: 12 atoms, 80 k-points) on 4 vCPUs (AMD EPYC), summing to 70 s.", "r²SCAN+U+rVV10 single point, 13 runs (24 atoms, spin-polarised): from 9 s (36 k-points) to 17 s (48 k-points) on 16 vCPUs (AMD EPYC), summing to 2.5 min.", "UppASD, classical Heisenberg Monte Carlo temperature scan with the model's ground state (3 spins and 48 couplings per cell, supercells of some thousands of spins): 21 s on 16 vCPUs (AMD EPYC).", "Together these used 49 vCPU-minutes."]}}